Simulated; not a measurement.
{"formula": "MnPd", "space_group": "P4/mmm", "property": "vacancy", "of": {"defect": "Pd vacancy", "charge": 0}, "method": {"name": "r²SCAN supercell, relaxed in a fixed cell", "program": "dft", "known_error": "In 25 pure metals the vacancy's energy was 0.3 eV from the measured one on average and up to 1.1 eV off; no alloy or metallic compound was checked, and of magnetic compounds only two oxides, whose O vacancies were 0.3 and 0.9 eV too high."}, "notes": ["It is in an antiferromagnetic supercell of 64 atoms that repeats every 10.8 Å.", "In the compound the chemical potential of Pd is at most its element's, and wherever it is lower, the vacancy costs less by as much.", "The remaining notes are on the crystal's structure and ground state.", "r²SCAN can give a metal moments that are too large, or that the real one lacks, and can choose the wrong order.", "r²SCAN's large moments on Mn made several metals' volumes over 5% too large in our tests."], "caution": "The crystal's structure or ground state is in some doubt; see the notes after the results.", "structure": {"cell": {"a": 2.847, "c": 3.626}, "sites": [["Mn", "1a", 0, 0, 0], ["Pd", "1d", 0.5, 0.5, 0.5]], "relaxed_in": "r²SCAN", "starting_structure": "a calculated one from the Materials Project"}, "values": {"formation_energy_with_its_atom_put_in_its_element_eV": 2.32, "the_same_with_no_atom_moved_eV": 2.38, "element_as": "fcc Pd (space group Fm-3m, ferromagnetic in r²SCAN, unlike the real metal; the moments lower it by about 10 meV per atom)", "change_of_net_moment_muB": 0.0}, "ground_state": {"method": "r²SCAN", "program": "dft", "energy_above_hull_meV_per_atom": 0, "magnetic_order": "antiferromagnetic"}, "notes_on_the_results": {"notes": ["Relaxing moves the nearest atoms: 8 Mn by 0.04 Å inwards on average; 4 Pd by under 0.01 Å on average.", "A learned potential (PET-OMat) gave DFT its first guess, and found no other low minimum by pushing the atoms around this vacancy.", "The remaining notes are on the crystal's structure and ground state.", "The crystal's relaxation began in space group Pm-3m with 2 atoms in the primitive cell, and didn't keep that symmetry.", "Against the structure on which the magnetic orders were first compared, the lowest one's relaxation strains the crystal by up to 15.3%."]}, "run_times": {"this_property": ["The learned potential PET-OMat, relaxations of a supercell with a vacancy (63 atoms, 1 defect position): 28 s on 16 vCPUs (AMD EPYC).", "r²SCAN relaxation in a fixed cell, 2 runs (16 k-points, spin-polarised, 4 steps): 65 s (64 atoms) and 71 s (63 atoms) on 16 vCPUs (AMD EPYC).", "r²SCAN single point, 2 runs (4 atoms, spin-polarised): 7 s (256 k-points) and 18 s (2,304 k-points) on 4 vCPUs (AMD EPYC).", "r²SCAN single point, 2 runs (63 atoms, spin-polarised): 56 s (16 k-points) and 4.0 min (144 k-points) on 16 vCPUs (AMD EPYC).", "Together these used 2.1 vCPU-hours.", "Its runs, timed or not, include those on the perfect crystal, but not any shared ones behind its element's energy."]}}